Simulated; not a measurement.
{"formula": "KNa2YSi6O15", "space_group": "Imma", "property": "orbital make-up of the electronic states", "method": {"name": "r²SCAN, with Löwdin's projections of the states", "program": "our DFT code", "known_error": "In our tests on 61 crystals, our DFT code and VASP agreed within 0.05 eV on a centre and 1 point on a share nine times in ten, but another choice of orbitals often changes a share by 10 to 60% of itself, and typically moves a centre by 0.1 eV, or by 0.3 for an early metal's d and 0.7 for a metal's p."}, "notes": ["Our DFT code projects the states on free atoms' orbitals, made orthogonal by Löwdin's method, and our own script averages over energy, so counts and shares are approximate.", "A shell's centre is the mean energy of the middle 80% of its filled states, over all its element's atoms, and its marks are the means around their 10% and 90% points. Its count includes its share of the bonds, so a formally empty shell has one too.", "What a shell has below the lowest energy that is counted, as in the 2s bands of N, O and F, is left out, so its count can be short.", "Energies are from the valence-band top, and states are counted down to −12 eV, or −17 for K 3p. A shell may have gaps between its marks, so its centre is a mean and needn't be a level. Weight in a distant band can pull a mark far out, and the centre too.", "The shares of the highest filled and the lowest empty state are means over any states that are degenerate with them. Those within 0.3 eV can differ, since a flatter band nearby can outweigh that state.", "The d shell of Y is wide enough to take in part of the neighbours' states, so its weight in the filled states can be too high.", "The remaining notes are on the crystal's structure and ground state.", "The gap in r²SCAN is typically 20 to 30% too narrow, by our tests."], "caution": "Some of these results are doubtful; see the notes after them.", "values": {"filled_shells": {"K 3p": {"electrons_per_atom": 6.0, "centre_eV": -11.29, "lower_mark_eV": -11.3, "upper_mark_eV": -11.2}, "Y 4d": {"electrons_per_atom": 1.1, "centre_eV": -2.29, "lower_mark_eV": -3.9, "upper_mark_eV": -0.9}, "Si 3p": {"electrons_per_atom": 0.9, "centre_eV": -4.37, "lower_mark_eV": -6.8, "upper_mark_eV": -1.4}, "O 2p": {"electrons_per_atom": 5.2, "centre_eV": -2.41, "lower_mark_eV": -6.2, "upper_mark_eV": -0.5}}, "shares_within_0.3_eV_of_the_valence_band_top_percent": {"O 2p": 97, "Si 3p": 1, "the rest": 2}, "shares_within_0.3_eV_of_the_conduction_band_bottom_percent": {"O 2p": 3, "Si 3p": 2, "Y 4d": 1, "the rest": 94}, "shares_of_the_highest_filled_state_percent": {"O 2p": 98, "Si 3p": 1, "the rest": 1}, "shares_of_the_lowest_empty_state_percent": {"Si 3p": 1, "Y 4d": 1, "O 2p": 1, "the rest": 97}}, "structure": {"cell": {"a": 8.567, "b": 14.973, "c": 10.611}, "sites": [["K", "4e", 0, 0.25, 0.1803], ["Na", "8g", 0.25, 0.508, 0.25], ["Y", "4a", 0, 0, 0], ["Si", "8h", 0, 0.15, 0.7154], ["Si", "16j", 0.1722, 0.1456, 0.4686], ["O", "4e", 0, 0.25, 0.7749], ["O", "8h", 0, 0.0724, 0.8163], ["O", "8h", 0, 0.1202, 0.408], ["O", "8i", 0.2043, 0.25, 0.429], ["O", "16j", 0.1526, 0.1391, 0.6218], ["O", "16j", 0.1906, 0.0862, 0.0847]], "relaxed_in": "r²SCAN", "starting_structure": "a calculated one from the Materials Project"}, "ground_state": {"method": "r²SCAN", "program": "our DFT code", "energy_above_hull_meV_per_atom": 0, "magnetic_order": "none"}, "notes_on_the_results": {"notes": ["The highest energy at which K 3p holds most of the states is −11.23 eV, and the next band begins 3.00 eV above that.", "The rest of the states lies in shells that aren't named, such as most elements' outer s, or in no orbital, as between the atoms. At the conduction-band bottom it is so large that the named shells are a poor description. Most metals' empty p shells aren't projected on, so their neighbours' counts and shares take in part of that weight."]}, "run_times": {"this_property": ["Our DFT code, r²SCAN single point with density of states (50 atoms, 4×4×4 k-mesh, 9×9×9 k-mesh for the density of states): 2.7 min on 16 vCPUs (AMD EPYC)."]}}